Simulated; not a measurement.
{"formula": "Fr2As2P", "space_group": "Fmmm", "property": "relaxed structure and formation energy", "method": {"name": "r²SCAN+rVV10", "program": "dft", "known_error": "On compounds with a large volume per atom in our tests, it missed measured formation enthalpies by 0.06 eV per atom and volumes by 1.7% on average."}, "notes": ["A learned potential took the relaxation's first steps, and DFT finished it. No distortion of lower symmetry was looked for, except any that an order of spins or orbitals brings, so the crystal may be unstable against one.", "The values with spin–orbit coupling rest on a further run, with no atom moved. All the others leave it out.", "The hull is built from a list of measured and predicted phases of these elements, in the same method. Most of those were relaxed by a learned potential and then loosely by DFT, which in a few left the potential's cell as it was.", "A label such as Fr1 counts that element's sites, in the structure's order.", "Our list of phases has no other structure of this formula, so none was compared.", "Nearly all the compounds of Fr from which the hull is built are copies of like elements' compounds, so a missing competing phase is likelier than usual.", "Francium has no stable isotope, so this crystal is radioactive."], "caution": "Some of these results are doubtful; see the notes after them.", "values": {"formation_energy_eV_per_atom": -0.525, "energy_above_hull_meV_per_atom": 20, "band_gap_eV": 0.67, "gap_is_direct": true, "least_direct_gap_eV": 0.67, "density_g_per_cm3": 5.27, "volume_Å3_per_atom": 39.54, "magnetic_order": "none", "formation_energy_with_spin_orbit_eV_per_atom": -0.53, "band_gap_with_spin_orbit_eV": 0.67, "least_direct_gap_with_spin_orbit_eV": 0.67, "dimensions_of_bonding": 3, "is_polar": false, "nearest_neighbours_Å": {"As–P": 2.27, "Fr–As": 3.73}, "neighbours": {"Fr1": "4 As at 3.80 Å and 4 P at 3.90 Å", "Fr2": "8 As (4 at 3.73 and 4 at 3.85 Å) and 2 P at 3.75 Å", "As": "1 P at 2.27 Å, 1 As at 2.39 Å (P–As–As 120°) and 6 Fr (2 at 3.73, 2 at 3.80 and 2 at 3.85 Å)", "P": "2 As at 2.27 Å (120° apart) and 6 Fr (2 at 3.75 and 4 at 3.90 Å)"}, "lowest_mixture_of_other_formulas": [{"formula": "Fr2As3", "space_group": "Fmmm", "share_of_atoms": 0.667, "formation_energy_eV_per_atom": -0.536, "structure_is_by_analogy": true}, {"formula": "Fr2P3", "space_group": "Fmmm", "share_of_atoms": 0.333, "formation_energy_eV_per_atom": -0.564, "structure_is_by_analogy": true}], "energy_above_that_mixture_meV_per_atom": 20}, "structure": {"cell": {"a": 9.633, "b": 10.493, "c": 15.647}, "sites": [["Fr", "8f", 0.25, 0.25, 0.25], ["Fr", "8h", 0, 0.2199, 0], ["As", "16n", 0.2045, 0, 0.4237], ["P", "8i", 0, 0, 0.3514]], "relaxed_in": "r²SCAN+rVV10", "before_relaxation": {"source": "a guess, made by putting other elements into another crystal's structure, with its cell estimated from like compounds, by learned potentials and a fit to DFT's volumes", "space_group": "Fmmm", "cell": {"a": 9.67, "b": 10.579, "c": 15.902}, "sites": [["Fr", "8f", 0.25, 0.25, 0.25], ["Fr", "8h", 0, 0.2258, 0], ["As", "16n", 0.2079, 0, 0.4234], ["P", "8i", 0, 0, 0.3526]]}}, "notes_on_the_results": {"notes": ["With a gap as narrow as this crystal's, r²SCAN+rVV10 can put the wrong valley lowest, as it does in Ge.", "The formation energy is relative to bcc Fr (a calculated form, as the solid has never been made), grey As and black P (measured enthalpies usually start from red P or else from white P, which lies higher).", "The relaxed crystal is itself among the listed phases, one built by analogy with a form of Cs₂As₂P.", "No moments survive from a start with parallel spins.", "The band gap is direct, at the zone-boundary point k = (0, 1, 0). Here k is in the reciprocal axes of the conventional cell.", "At its size, the gap in r²SCAN+rVV10 is typically 20 to 40% too narrow, by our tests, and can be under half the real one."]}, "run_times": {"relaxation_and_ground_state": ["The learned potential PET-MAD, first guess at the structure, which DFT may not use (10 atoms): 9 s on 4 vCPUs (AMD EPYC).", "r²SCAN+rVV10 single point, 2 runs (10 atoms, 32 k-points): 45 s and 2.0 min (spin-polarised) on 4 vCPUs (Intel Xeon).", "r²SCAN+rVV10 relaxation, 2 runs (10 atoms): 41 s (96 k-points, 2 steps) and 96 s (45 k-points, 8 steps) on 16 vCPUs (Intel Xeon).", "r²SCAN+rVV10 single point with band energies (10 atoms, 75 k-points, bands at 62 k-points): 21 s on 16 vCPUs (Intel Xeon).", "r²SCAN+rVV10 single point with band energies (10 atoms, 75 k-points, bands at 4 k-points): 55 s on 4 vCPUs (Intel Xeon).", "r²SCAN+rVV10+SOC single point with band energies (10 atoms, 32 k-points, bands at 8 k-points): 85 s on 16 vCPUs (Intel Xeon).", "Together these used 80 vCPU-minutes."]}}